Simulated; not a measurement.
{"formula": "Ca(BF4)2", "space_group": "C2/m", "property": "electronic permittivity and Born charges", "method": {"name": "HSE06 perturbation theory, with the ions held, on the structure from r²SCAN", "program": "dft", "known_error": "In our tests of HSE06 on 19 crystals without moments, the electronic permittivity was typically 2% from the measured one, and at worst 35% too low."}, "notes": ["The indices and the reflectance, at normal incidence, hold well below the gap and above the vibrations, and the polarisability is by Clausius and Mossotti's relation. A single permittivity is a mean over directions, and the single index and the reflectance follow from the mean electronic permittivity. The principal indices are listed lowest first, and the birefringence is their spread.", "Tensors have x along a and y in the plane of a and b, and a Born tensor is that of the atom at its site's listed position, with a row for each direction of the field. An element's sites are numbered in the structure's order.", "The structure's stability wasn't tested in HSE06.", "The remaining notes are on the crystal's structure and ground state.", "The gap of a halide in r²SCAN is typically 25 to 35% too narrow, by our tests."], "caution": "The crystal's structure or ground state is in some doubt; see the notes after the results.", "structure": {"cell": {"a": 9.663, "b": 5.585, "c": 5.239, "beta": 90.28}, "sites": [["Ca", "2a", 0, 0, 0], ["B", "4i", 0.3304, 0, 0.3261], ["F", "4i", 0.1886, 0, 0.2557], ["F", "4i", 0.3454, 0, 0.5837], ["F", "8j", 0.1079, 0.295, 0.7844]], "relaxed_in": "r²SCAN", "starting_structure": "a guess, made by putting other elements into another crystal's structure, and relaxing or resizing it with learned potentials"}, "values": {"electronic_permittivity": 1.79, "refractive_index": 1.34, "principal_refractive_indices": [1.328, 1.34, 1.341], "birefringence": 0.013, "reflectance_below_the_gap": 0.021, "electronic_polarisability_Å3_per_formula_unit": 7.01, "electronic_permittivity_tensor": [[1.8, 0, 0], [0, 1.8, 0], [0, 0, 1.76]], "born_charges_e": [{"site": "Ca", "mean": 2.44, "tensor": [[2.54, 0, 0.04], [0, 2.53, 0], [-0.02, 0, 2.25]]}, {"site": "B", "mean": 2.41, "tensor": [[2.44, 0, -0.03], [0, 2.45, 0], [0.02, 0, 2.33]]}, {"site": "F1", "mean": -0.94, "tensor": [[-1.53, 0, -0.38], [0, -0.57, 0], [-0.34, 0, -0.72]]}, {"site": "F2", "mean": -0.8, "tensor": [[-0.6, 0, -0.06], [0, -0.59, 0], [-0.08, 0, -1.21]]}, {"site": "F3", "mean": -0.94, "tensor": [[-0.79, -0.39, 0.23], [-0.39, -1.28, 0.4], [0.2, 0.36, -0.76]]}]}, "measured": ["Measured on Ca(BF4)2 (Pbca): refractive index 1.36 (single crystal, at 589 nm, middle principal value).", "Measured on Ca(BF4)2 (Pbca): size of the birefringence 0.002 (single crystal, at 589 nm)."], "ground_state": {"method": "r²SCAN", "program": "dft", "energy_above_hull_meV_per_atom": 37, "magnetic_order": "none"}, "notes_on_the_results": {"notes": ["Light that passes straight through the layers has indices of 1.340 and 1.341, which differ by 0.000.", "The remaining notes are on the crystal's structure and ground state.", "The crystal's relaxation moved far from the starting structure.", "The crystal lies 37 meV per atom above another structure of this formula, in space group Pbca."]}, "run_times": {"this_property": ["HSE06 single point (11 atoms, 18 k-points): 7 s on 16 vCPUs (Intel Xeon).", "HSE06 DFPT permittivity and Born charges with their ground state (11 atoms, 18 k-points, further k-points of its own for the field's response): 21 s on 16 vCPUs (Intel Xeon).", "Together these used 7.5 vCPU-minutes."]}}